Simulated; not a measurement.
{"formula": "NaEuTl2", "space_group": "Fm-3m", "property": "Mössbauer parameters", "of": {"nucleus": "151Eu"}, "method": {"name": "r²SCAN", "program": "dft", "known_error": "In our tests its isomer shifts missed 26 measured ones by 1.3 mm/s on average, of a range of 14."}, "notes": ["The parameters are for atoms at rest. Velocities are for the γ ray of 21.54 keV. The coupling is eQVzz, for the ground level's tabulated quadrupole moment Q of +903 mb (Stone, IAEA, INDC(NDS)-0833, 2021).", "The isomer shift is against EuF₃, from the density at the nucleus by a straight line that is fitted to the measured shifts of 26 sites. It spreads the shifts of Eu(II) about half as widely again as they are measured. For Eu(III) it has held only in oxides and a fluoride. Beside Cl and Br, r²SCAN left that ion partly divalent, and its shift 4 mm/s too low. We haven't compared this nucleus's calculated couplings with measured ones.", "Spin–orbit coupling is left out, which can move the gradients at and beside Eu and Tl. In our tests it moved some heavy elements' by next to nothing, and Bi's in Bi₂Se₃ by over half.", "The gradients are those of the magnetic state, whose order, uneven filling of the orbitals or slight distortion can give a site a gradient or an asymmetry that the structure's symmetry forbids.", "In a metal, Eu that is really trivalent or of intermediate valence can come out too nearly divalent, with a shift that is several mm/s too low.", "The remaining notes are on the crystal's structure and ground state.", "r²SCAN puts Eu's filled 4f levels too high, which narrows the gap of a compound of divalent Eu or closes it, and its volume can be 5% too small.", "r²SCAN can choose the wrong magnetic order in a metal."], "caution": "Some of these results are doubtful; see the notes after them.", "values": {"sites": {"Eu": {"isomer_shift_mm_per_s": -8.6, "quadrupole_coupling_mm_per_s": 0.69, "Vzz_1e21_V_per_m2": 0.55, "asymmetry": 0, "Vzz_axis": "along ⟨100⟩"}}}, "structure": {"cell": {"a": 7.687}, "sites": [["Na", "4a", 0, 0, 0], ["Eu", "4b", 0.5, 0.5, 0.5], ["Tl", "8c", 0.25, 0.25, 0.25]], "relaxed_in": "r²SCAN", "starting_structure": "a calculated one from the Materials Project"}, "ground_state": {"method": "r²SCAN", "program": "dft", "energy_above_hull_meV_per_atom": 0, "magnetic_order": "antiferromagnetic"}, "notes_on_the_results": {"notes": ["At Eu, a coarser mesh of k-points changes the quadrupole coupling by 0.04 mm/s.", "No hyperfine field is given, since in our tests at Eu and Gd its contact part was 3 to 8 times the whole measured field.", "The structure's symmetry would allow no gradient at Eu, but the magnetic order, or a distortion too slight to be shown, breaks that symmetry.", "The remaining notes are on the crystal's structure and ground state.", "In its magnetic order, a distortion strains the crystal by up to 0.6%, which is averaged out in the structure that is given."]}, "run_times": {"this_property": ["r²SCAN single point with electric field gradients, 2 runs (8 atoms, spin-polarised): 23 s (810 k-points) and 31 s (1,694 k-points) on 16 vCPUs (Intel Xeon)."]}}